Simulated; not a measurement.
{"series": "AlN with 8 Ca on cation sites and 8 X on cation sites, in a cell of 48 formula units, as a film at 0% strain", "what_changes": "the element X", "about": "These values are gathered from the members' own records, and the series may have further members that aren't given here. A pair of members is compared in the methods that have both. The methods disagree on it if two put it in opposite orders, each by more than any stated margin, and it's otherwise too close to tell if one is within that margin. Signs are counted likewise. A percentage is null where the mean size is within the margin. Agreement between methods doesn't show that they're right.", "quantities": [{"quantity": "the wurtzite phase's gap, in eV", "methods_and_checks": ["DFT, from structures that the learned potential PET-MAD proposed. Each semilocal functional has its own relaxations, and any other method is a single point on those of r²SCAN+rVV10. A film is a bulk cell, strained from its own composition's stress-free wurtzite phase. The gap counts a defect's level. The nearest checks against measurements follow. The HSE06 gap, against AlScN, AlBN, AlYN and ZnMgO films: 12% off on 13 values (mark 10%); the changes are 39% off; 7 of 8 go the right way. This missed our marks."], "members": [{"member": "Ti", "r²SCAN+rVV10": 1.61, "r²SCAN": 1.62, "PBEsol": 1.36, "LDA": 1.33, "HSE06": 2.48}, {"member": "Zr", "r²SCAN+rVV10": 1.91, "r²SCAN": 1.93, "PBEsol": 1.58, "LDA": 1.53, "HSE06": 2.67}, {"member": "Hf", "r²SCAN+rVV10": 2.15, "r²SCAN": 2.18, "PBEsol": 1.79, "LDA": 1.73, "HSE06": 2.94}, {"member": "Si", "r²SCAN+rVV10": 2.91, "r²SCAN": 2.92, "PBEsol": 2.36, "LDA": 2.57, "HSE06": 3.68}], "agreement": {"margin": 0.03, "all methods": {"on_each_member's_sign": {"agree": 4, "disagree": 0}, "on_each_pair's_order": {"agree": 6, "disagree": 0}}, "r²SCAN against r²SCAN+rVV10": {"on_each_member's_sign": {"agree": 4, "disagree": 0}, "on_each_pair's_order": {"agree": 6, "disagree": 0}, "mean_difference": 0.0175, "mean_absolute_difference_as_percent_of_the_mean_size": 0.8, "mean_absolute_difference_in_changes_between_members_as_percent_of_their_mean_size": 1.7}, "PBEsol against r²SCAN+rVV10": {"on_each_member's_sign": {"agree": 4, "disagree": 0}, "on_each_pair's_order": {"agree": 6, "disagree": 0}, "mean_difference": -0.372, "mean_absolute_difference_as_percent_of_the_mean_size": 17.4, "mean_absolute_difference_in_changes_between_members_as_percent_of_their_mean_size": 22.5}, "LDA against r²SCAN+rVV10": {"on_each_member's_sign": {"agree": 4, "disagree": 0}, "on_each_pair's_order": {"agree": 6, "disagree": 0}, "mean_difference": -0.355, "mean_absolute_difference_as_percent_of_the_mean_size": 16.6, "mean_absolute_difference_in_changes_between_members_as_percent_of_their_mean_size": 11.1}, "HSE06 against r²SCAN+rVV10": {"on_each_member's_sign": {"agree": 4, "disagree": 0}, "on_each_pair's_order": {"agree": 6, "disagree": 0}, "mean_difference": 0.797, "mean_absolute_difference_as_percent_of_the_mean_size": 37.2, "mean_absolute_difference_in_changes_between_members_as_percent_of_their_mean_size": 8.5}}}, {"quantity": "the barrier to uniform reversal by the layered hexagonal structure, in meV per formula unit", "methods_and_checks": ["DFT, from structures that the learned potential PET-MAD proposed. Each semilocal functional has its own relaxations, and any other method is a single point on those of r²SCAN+rVV10. A film is a bulk cell, strained from its own composition's stress-free wurtzite phase. A barrier is its top over the starting state, so it leaves out the larger climb from any lower structure on the way. Barriers have no measured values. The nearest checks against measurements follow, for r²SCAN+rVV10. The steepest slope of a uniform reversal's energy against its polarisation, in stress-free cells, against alloy films' coercive fields: 4.0 times as large on 9 values (mark 50%). This missed our marks. In clamped AlScN it's 6 times. Films switch by nuclei and moving walls. That slope's relative changes, against those of coercive fields: the changes are 39% off; 12 of 14 go the right way. This met our marks."], "members": [{"member": "Ti", "r²SCAN+rVV10": 334.7, "r²SCAN": 343.7, "PBEsol": 289.6, "LDA": 285.9, "HSE06": 337.0}, {"member": "Zr", "r²SCAN+rVV10": 307.2, "r²SCAN": 314.6, "PBEsol": 265.9, "LDA": 264.2, "HSE06": 305.1}, {"member": "Hf", "r²SCAN+rVV10": 312.3, "r²SCAN": 320.4, "PBEsol": 273.0, "LDA": 271.3, "HSE06": 316.1}, {"member": "Si", "r²SCAN+rVV10": 484.5, "r²SCAN": 485.5, "PBEsol": 438.3, "LDA": 445.4, "HSE06": 483.9}], "agreement": {"margin": 2.0, "all methods": {"on_each_member's_sign": {"agree": 4, "disagree": 0}, "on_each_pair's_order": {"agree": 6, "disagree": 0}}, "r²SCAN against r²SCAN+rVV10": {"on_each_member's_sign": {"agree": 4, "disagree": 0}, "on_each_pair's_order": {"agree": 6, "disagree": 0}, "mean_difference": 6.38, "mean_absolute_difference_as_percent_of_the_mean_size": 1.8, "mean_absolute_difference_in_changes_between_members_as_percent_of_their_mean_size": 4.5}, "PBEsol against r²SCAN+rVV10": {"on_each_member's_sign": {"agree": 4, "disagree": 0}, "on_each_pair's_order": {"agree": 6, "disagree": 0}, "mean_difference": -43.0, "mean_absolute_difference_as_percent_of_the_mean_size": 11.9, "mean_absolute_difference_in_changes_between_members_as_percent_of_their_mean_size": 4.4}, "LDA against r²SCAN+rVV10": {"on_each_member's_sign": {"agree": 4, "disagree": 0}, "on_each_pair's_order": {"agree": 6, "disagree": 0}, "mean_difference": -43.0, "mean_absolute_difference_as_percent_of_the_mean_size": 11.9, "mean_absolute_difference_in_changes_between_members_as_percent_of_their_mean_size": 5.6}, "HSE06 against r²SCAN+rVV10": {"on_each_member's_sign": {"agree": 4, "disagree": 0}, "on_each_pair's_order": {"agree": 6, "disagree": 0}, "mean_difference": 0.85, "mean_absolute_difference_as_percent_of_the_mean_size": 0.6, "mean_absolute_difference_in_changes_between_members_as_percent_of_their_mean_size": 3.7}}}, {"quantity": "the barrier on the lowest free path found, in meV per formula unit", "methods_and_checks": ["DFT, from structures that the learned potential PET-MAD proposed. Each semilocal functional has its own relaxations, and any other method is a single point on those of r²SCAN+rVV10. A film is a bulk cell, strained from its own composition's stress-free wurtzite phase. A barrier is its top over the starting state, so it leaves out the larger climb from any lower structure on the way. On a free path the rows of atoms needn't reverse in step, so its barrier depends on the cell's size. The main method is r²SCAN+rVV10. The other methods have only the saddle that is highest in the main one. Barriers have no measured values. The nearest checks against measurements follow, for r²SCAN+rVV10. The steepest slope of a uniform reversal's energy against its polarisation, in stress-free cells, against alloy films' coercive fields: 4.0 times as large on 9 values (mark 50%). This missed our marks. In clamped AlScN it's 6 times. Films switch by nuclei and moving walls. That slope's relative changes, against those of coercive fields: the changes are 39% off; 12 of 14 go the right way. This met our marks."], "members": [{"member": "Ti", "r²SCAN+rVV10": 52.0, "r²SCAN": 49.9, "PBEsol": 49.9, "LDA": 51.3, "HSE06": 48.7}, {"member": "Zr", "r²SCAN+rVV10": 32.9, "r²SCAN": 28.0, "PBEsol": 34.3, "LDA": 38.1, "HSE06": 25.6}, {"member": "Hf", "r²SCAN+rVV10": 39.5, "r²SCAN": 36.7, "PBEsol": 39.1, "LDA": 41.4, "HSE06": 34.7}, {"member": "Si", "r²SCAN+rVV10": 64.9, "r²SCAN": 63.0, "PBEsol": 63.6, "LDA": 65.0, "HSE06": 64.4}], "agreement": {"margin": 2.0, "all methods": {"on_each_member's_sign": {"agree": 4, "disagree": 0}, "on_each_pair's_order": {"agree": 6, "disagree": 0}}, "r²SCAN against r²SCAN+rVV10": {"on_each_member's_sign": {"agree": 4, "disagree": 0}, "on_each_pair's_order": {"agree": 6, "disagree": 0}, "mean_difference": -2.93, "mean_absolute_difference_as_percent_of_the_mean_size": 6.2, "mean_absolute_difference_in_changes_between_members_as_percent_of_their_mean_size": 8.9}, "PBEsol against r²SCAN+rVV10": {"on_each_member's_sign": {"agree": 4, "disagree": 0}, "on_each_pair's_order": {"agree": 6, "disagree": 0}, "mean_difference": -0.6, "mean_absolute_difference_as_percent_of_the_mean_size": 2.7, "mean_absolute_difference_in_changes_between_members_as_percent_of_their_mean_size": 10.5}, "LDA against r²SCAN+rVV10": {"on_each_member's_sign": {"agree": 4, "disagree": 0}, "on_each_pair's_order": {"agree": 6, "disagree": 0}, "mean_difference": 1.62, "mean_absolute_difference_as_percent_of_the_mean_size": 4.2, "mean_absolute_difference_in_changes_between_members_as_percent_of_their_mean_size": 18.0}, "HSE06 against r²SCAN+rVV10": {"on_each_member's_sign": {"agree": 4, "disagree": 0}, "on_each_pair's_order": {"agree": 6, "disagree": 0}, "mean_difference": -3.97, "mean_absolute_difference_as_percent_of_the_mean_size": 8.4, "mean_absolute_difference_in_changes_between_members_as_percent_of_their_mean_size": 20.2}}}, {"quantity": "the polarisation that reverses by the layered hexagonal structure, in μC/cm²", "methods_and_checks": ["DFT, from structures that the learned potential PET-MAD proposed. Each semilocal functional has its own relaxations, and any other method is a single point on those of r²SCAN+rVV10. A film is a bulk cell, strained from its own composition's stress-free wurtzite phase. The nearest checks against measurements follow, for r²SCAN+rVV10. The polarisation, against the remanent one of AlScN, AlBN, AlYN, AlGdN, GaScN and ZnMgO films: 7% off on 15 values (mark 10%); the changes are 37% off; 6 of 6 go the right way. This met our marks."], "members": [{"member": "Ti", "r²SCAN+rVV10": 118.8, "r²SCAN": 118.8, "PBEsol": 117.7, "LDA": 119.0}, {"member": "Zr", "r²SCAN+rVV10": 111.1, "r²SCAN": 111.2, "PBEsol": 109.9, "LDA": 110.8}, {"member": "Hf", "r²SCAN+rVV10": 112.2, "r²SCAN": 112.4, "PBEsol": 111.3, "LDA": 112.3}, {"member": "Si", "r²SCAN+rVV10": 127.5, "r²SCAN": 127.1, "PBEsol": 126.6, "LDA": 128.6}], "agreement": {"margin": 0.3, "all methods": {"on_each_member's_sign": {"agree": 4, "disagree": 0}, "on_each_pair's_order": {"agree": 6, "disagree": 0}}, "r²SCAN against r²SCAN+rVV10": {"on_each_member's_sign": {"agree": 4, "disagree": 0}, "on_each_pair's_order": {"agree": 6, "disagree": 0}, "mean_difference": -0.025, "mean_absolute_difference_as_percent_of_the_mean_size": 0.1, "mean_absolute_difference_in_changes_between_members_as_percent_of_their_mean_size": 3.4}, "PBEsol against r²SCAN+rVV10": {"on_each_member's_sign": {"agree": 4, "disagree": 0}, "on_each_pair's_order": {"agree": 6, "disagree": 0}, "mean_difference": -1.02, "mean_absolute_difference_as_percent_of_the_mean_size": 0.9, "mean_absolute_difference_in_changes_between_members_as_percent_of_their_mean_size": 2.0}, "LDA against r²SCAN+rVV10": {"on_each_member's_sign": {"agree": 4, "disagree": 0}, "on_each_pair's_order": {"agree": 6, "disagree": 0}, "mean_difference": 0.275, "mean_absolute_difference_as_percent_of_the_mean_size": 0.4, "mean_absolute_difference_in_changes_between_members_as_percent_of_their_mean_size": 7.7}}}]}